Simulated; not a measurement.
{"formula": "Zr3NiAs2", "space_group": "Pnma", "property": "Bader charges", "method": {"name": "r²SCAN, with Bader's analysis of the density", "program": "our DFT code", "known_error": "In our tests on over 100 crystals, our DFT code's and VASP's mean charges of an element differed by 0.01 e in the median, and by about 0.3 e at most, in perchlorates, where our DFT code's match a calculation with all the electrons."}, "notes": ["Sites are numbered by element in the order of the structure's list, and are given only where an element's atoms differ by 0.05 e or more.", "A Bader charge is not an oxidation state: in a salt it's usually smaller, and in an alloy it also counts how the atoms share the space.", "Our own script averages the atoms' charges, and gives any maximum of the density on a bond between two like atoms of a non-metal or metalloid to those atoms.", "Electrons between the atoms, as in an electride, count as an atom's unless the density has a maximum there."], "values": {"mean_charges_e": {"Zr": 1.31, "Ni": -0.82, "As": -1.56}, "charges_of_unlike_sites_e": {"Zr1": 1.35, "Zr2": 1.27, "Zr3": 1.3, "As1": -1.65, "As2": -1.46}, "mean_basin_volumes_Å3": {"Zr": 16.0, "Ni": 14.2, "As": 22.7}}, "structure": {"cell": {"a": 10.796, "b": 3.777, "c": 10.573}, "sites": [["Zr", "4c", 0.0502, 0.25, 0.1198], ["Zr", "4c", 0.2156, 0.25, 0.788], ["Zr", "4c", 0.3796, 0.25, 0.0623], ["Ni", "4c", 0.1272, 0.25, 0.3763], ["As", "4c", 0.3093, 0.25, 0.4977], ["As", "4c", 0.4784, 0.25, 0.8097]], "relaxed_in": "r²SCAN", "starting_structure": "a calculated one from the Alexandria database"}, "ground_state": {"method": "r²SCAN", "program": "our DFT code", "energy_above_hull_meV_per_atom": 19, "magnetic_order": "none"}, "run_times": {"this_property": ["Our DFT code, r²SCAN single point with Bader charges (24 atoms, 224 k-points): 84 s on 16 vCPUs (Intel Xeon)."]}}